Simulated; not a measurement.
{"formula": "Ag3Sc3HfS8", "space_group": "C2/m", "property": "orbital make-up of the electronic states", "method": {"name": "r²SCAN, with Löwdin's projections of the states", "program": "our DFT code", "known_error": "In our tests on 61 crystals, our DFT code and VASP agreed within 0.05 eV on a centre and 1 point on a share nine times in ten, but another choice of orbitals often changes a share by 10 to 60% of itself, and typically moves a centre by 0.1 eV, or by 0.3 for an early metal's d and 0.7 for a metal's p."}, "notes": ["Our DFT code projects the states on free atoms' orbitals, made orthogonal by Löwdin's method, and our own script averages over energy, so counts and shares are approximate.", "A shell's centre is the mean energy of the middle 80% of its filled states, over all its element's atoms, and its marks are the means around their 10% and 90% points. Its count includes its share of the bonds, so a formally empty shell has one too.", "The shares of the highest filled and the lowest empty state are means over any states that are degenerate with them. Those within 0.3 eV can differ, since a flatter band nearby can outweigh that state.", "The rest of the states lies in shells that aren't named, such as most elements' outer s, or in no orbital, as between the atoms. Most metals' empty p shells aren't projected on, so their neighbours' counts and shares take in part of that weight.", "The d shell of Sc is wide enough to take in part of the neighbours' states, so its weight in the filled states can be too high.", "These states are calculated without spin–orbit coupling, which would split Hf 5d.", "The remaining notes are on the crystal's structure and ground state.", "r²SCAN puts Cu's and Ag's filled d levels too high, so such a compound's gap is typically 0.6 to 1.1 eV too narrow, and can close."], "caution": "The crystal's structure or ground state is in some doubt; see the notes after the results.", "structure": {"cell": {"a": 13.014, "b": 7.448, "c": 10.083, "beta": 139.42}, "sites": [["Ag", "2a", 0, 0, 0], ["Ag", "4e", 0.25, 0.25, 0], ["Sc", "2c", 0, 0, 0.5], ["Sc", "4f", 0.25, 0.25, 0.5], ["Hf", "2d", 0, 0.5, 0.5], ["S", "4i", 0.0383, 0, 0.2832], ["S", "4i", 0.4615, 0, 0.7126], ["S", "8j", 0.2102, 0.2523, 0.7164]], "relaxed_in": "r²SCAN", "starting_structure": "a calculated one from the Alexandria database"}, "values": {"filled_shells": {"Ag 4d": {"electrons_per_atom": 9.8, "centre_eV": -3.19, "lower_mark_eV": -4.4, "upper_mark_eV": -1.6}, "Sc 3d": {"electrons_per_atom": 1.6, "centre_eV": null, "lower_mark_eV": null, "upper_mark_eV": -1.2}, "Hf 5d": {"electrons_per_atom": 2.6, "centre_eV": null, "lower_mark_eV": null, "upper_mark_eV": -2.0}, "S 3p": {"electrons_per_atom": 4.8, "centre_eV": -2.9, "lower_mark_eV": -4.7, "upper_mark_eV": -1.1}}, "shares_within_0.3_eV_of_the_valence_band_top_percent": {"S 3p": 70, "Ag 4d": 22, "Sc 3d": 3, "Hf 5d": 1, "the rest": 4}, "shares_within_0.3_eV_of_the_conduction_band_bottom_percent": {"Sc 3d": 55, "Hf 5d": 23, "S 3p": 9, "Ag 4d": 1, "the rest": 12}, "shares_of_the_highest_filled_state_percent": {"S 3p": 72, "Ag 4d": 22, "Sc 3d": 2, "Hf 5d": 2, "the rest": 3}, "shares_of_the_lowest_empty_state_percent": {"Sc 3d": 56, "Hf 5d": 27, "S 3p": 9, "the rest": 8}}, "ground_state": {"method": "r²SCAN", "program": "our DFT code", "energy_above_hull_meV_per_atom": 39, "magnetic_order": "none"}, "notes_on_the_results": {"notes": ["Part of Sc 3d lies far down, among the s bands, which pull its lower mark down to −9.8 eV, and can pull its centre too, which comes out at −3.29 eV, so neither is given as a value.", "Part of Hf 5d lies far down, among the s bands, which pull its lower mark down to −12.1 eV, and can pull its centre too, which comes out at −4.32 eV, so neither is given as a value.", "Energies are from the valence-band top, and states are counted down to −12 eV, or −17 for Sc 3d, Hf 5d and S 3p. A shell may have gaps between its marks, so its centre is a mean and needn't be a level. Weight in a distant band can pull a mark far out, and the centre too.", "The remaining notes are on the crystal's structure and ground state.", "The crystal's relaxation moved far from the starting structure."]}, "run_times": {"this_property": ["Our DFT code, r²SCAN single point with density of states (15 atoms, 5×5×5 k-mesh, 10×10×10 k-mesh for the density of states): 34 s on 16 vCPUs (AMD EPYC)."]}}